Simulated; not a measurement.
{"formula": "LaCuMg2S4", "space_group": "Cmcm", "property": "Seebeck coefficient against doping and temperature", "of": {"carriers": "holes"}, "method": {"name": "Boltzmann equation at a constant relaxation time, on r²SCAN's bands with spin–orbit coupling", "program": "The DFT code and BoltzTraP2 26.3.1", "known_error": "In our only tests with gaps over 1 eV in r²SCAN, on three oxides and TiCoSb, whose gaps reach 2.2 eV, it fell short of all 14 measured coefficients, typically by a third. Our checks add no k-points between the lines that a note describes, so a value can occasionally be off by several times what they show, above all where many bands cross near an edge, as in a supercell."}, "notes": ["Each mass is that of one parabolic band with as many holes and the same conductivity or Seebeck coefficient.", "The values without an axis are for grains of all orientations side by side.", "While one sign of carrier conducts, the coefficient depends on how the relaxation time changes with energy, and not on its length. The second set of values has scattering in proportion to the density of states, which in doped crystals missed measurements by more, nearly always falling short, and sometimes had the wrong sign.", "The highest power factor is sought among the dopings of 10¹⁷ to 10²¹ per cm³ that give the coefficient the carriers' own sign, and leave the Fermi level within 0.5 eV of the gap.", "Doping only moves the Fermi level in the static crystal's bands, which is crude at 10²¹ per cm³. Phonon drag and polarons are left out, and whether the crystal can be so doped or so heated isn't calculated.", "The remaining notes are on the crystal's structure and ground state.", "r²SCAN puts Cu's and Ag's filled d levels too high, so such a compound's gap is typically 0.6 to 1.1 eV too narrow, and can close."], "values": {"net_doping_per_cm3": [1e+18, 1e+19, 1e+20, 1e+21], "seebeck_coefficient_microvolt_per_K": {"300 K": [505, 313, 161, 55], "600 K": [645, 448, 262, 110], "900 K": [716, 518, 324, 152]}, "seebeck_coefficient_with_scattering_by_density_of_states_microvolt_per_K": {"300 K": [418, 224, 65, 15], "600 K": [538, 341, 158, 39], "900 K": [611, 416, 224, 71]}, "seebeck_coefficient_by_axis_microvolt_per_K": {"a": {"300 K": [477, 284, 134, 72], "600 K": [638, 442, 263, 138], "900 K": [735, 538, 347, 185]}, "b": {"300 K": [519, 326, 166, 60], "600 K": [650, 453, 264, 108], "900 K": [712, 514, 319, 140]}, "c": {"300 K": [549, 357, null, null], "600 K": [null, null, null, null], "900 K": [null, null, null, null]}}, "conductivity_over_relaxation_time_1e18_per_ohm_m_s": {"300 K": [0.027, 0.26, 2.2, 16], "600 K": [0.02, 0.19, 1.8, 14], "900 K": [0.015, 0.15, 1.5, 12]}, "conductivity_over_relaxation_time_by_axis_1e18_per_ohm_m_s": {"a": {"300 K": [0.039, 0.37, 2.7, 18], "600 K": [0.024, 0.24, 2.2, 18], "900 K": [0.02, 0.19, 1.9, 17]}, "b": {"300 K": [0.022, 0.22, 2.0, 15], "600 K": [0.017, 0.17, 1.6, 13], "900 K": [0.014, 0.14, 1.3, 11]}, "c": {"300 K": [0.019, 0.19, null, null], "600 K": [null, null, null, null], "900 K": [null, null, null, null]}}, "undoped_seebeck_coefficient_microvolt_per_K": {"900 K": -397}, "undoped_seebeck_coefficient_with_scattering_by_density_of_states_microvolt_per_K": {"900 K": -758}, "undoped_seebeck_coefficient_by_axis_microvolt_per_K": {"a": {"900 K": -352}, "b": {"900 K": -486}, "c": {"900 K": null}}, "undoped_conductivity_over_relaxation_time_1e18_per_ohm_m_s": {"900 K": 0.00059}, "undoped_conductivity_over_relaxation_time_by_axis_1e18_per_ohm_m_s": {"a": {"900 K": 0.00069}, "b": {"900 K": 0.00063}, "c": {"900 K": 0.00046}}, "undoped_carriers_of_each_sign_per_cm3": {"900 K": 1e+16}, "fermi_level_below_the_valence_band_top_eV": {"300 K": [-0.08, -0.02, 0.06, 0.2], "600 K": [-0.25, -0.13, 0.0, 0.18], "900 K": [-0.44, -0.26, -0.08, 0.14]}, "conductivity_mass_in_electron_masses": {"300 K": [1.1, 1.1, 1.3, 1.7], "600 K": [1.4, 1.5, 1.5, 2.0], "900 K": [1.8, 1.8, 1.9, 2.3]}, "seebeck_mass_in_electron_masses": {"300 K": [1.1, 1.1, 1.5, 1.8], "600 K": [1.6, 1.6, 1.7, 2.0], "900 K": [1.9, 1.9, 1.9, 2.1]}, "highest_power_factor_over_relaxation_time_1e10_W_per_m_K2_s": {"300 K": 7.4, "600 K": 18, "900 K": 29}, "doping_at_that_power_factor_per_cm3": {"300 K": 4e+20, "600 K": 5e+20, "900 K": 9e+20}, "seebeck_coefficient_at_that_power_factor_microvolt_per_K": {"300 K": 104, "600 K": 146, "900 K": 157}, "gap_of_these_bands_eV": 1.47}, "structure": {"cell": {"a": 3.838, "b": 12.507, "c": 12.87}, "sites": [["La", "4c", 0, 0.1185, 0.25], ["Cu", "4c", 0, 0.8494, 0.25], ["Mg", "8f", 0, 0.3734, 0.0553], ["S", "4a", 0, 0, 0], ["S", "4c", 0, 0.4465, 0.25], ["S", "8f", 0, 0.271, 0.6143]], "relaxed_in": "r²SCAN", "starting_structure": "a calculated one from the Alexandria database"}, "ground_state": {"method": "r²SCAN", "program": "dft", "energy_above_hull_meV_per_atom": 48, "magnetic_order": "none"}, "notes_on_the_results": {"notes": ["The bands have a gap of 1.47 eV, against a gap of 1.47 eV without spin–orbit coupling. r²SCAN puts empty f bands too low and filled ones too high, so these results would be unreliable if the narrow f bands of La lay near a band edge, which this calculation doesn't tell.", "The sums count the calculated bands' states within 1.2 eV of the band edges, with BoltzTraP2's limit on the Fermi function's argument (fd._FD_XMAX) set to 60. For the second set, our script finds the mean squared velocity at each energy in bins of 0.005 meV, on up to eight randomly shifted k-meshes.", "BoltzTraP2 interpolated the bands from 259 k-points that symmetry leaves distinct, and misses further points near the edges by about 2 meV. The crystal's lattice planes lie up to 12.9 Å apart, so each k-point near a band edge was put on a line of 12 across the zone, at right angles to those planes. As a check, the sums were repeated with lines of half as many, and with a Fourier series that is smoother from one line to the next, each time with other random shifts. That changes the given tables of Seebeck coefficients and conductivities by 5% or less, with a coefficient's size taken as at least 86 μV/K and at most 500. Any that it changes by over 5%, or doesn't give, is null, as is an axis's coefficient wherever its conductivity is. So is any mass or power factor that rests on one, or itself changes by over 10%, or whose best doping isn't settled.", "The undoped values hang on the gap, and the coefficient above all on the assumption that electrons and holes have the same relaxation time. At 900 K they hold only for a perfect crystal, since a real one's defects can outnumber so few carriers. At 300 and 600 K so few carriers cross the gap that they aren't given."]}, "run_times": {"this_property": ["r²SCAN+SOC single point with band energies, 3 runs (16 atoms, 40 k-points): from 12 s (bands at 10 k-points) to 64 s (bands at 81 k-points) on 16 vCPUs (Intel Xeon), summing to 1.8 min.", "r²SCAN+SOC single point with band energies (16 atoms, 40 k-points, bands at 174 k-points): 3.5 min on 16 vCPUs (Intel Xeon).", "BoltzTraP2, band interpolation and Boltzmann transport, 3 runs (16 atoms, 10 bands): from 10 s (259 irreducible k-points) to 17 s (166 irreducible k-points) on 4 vCPUs (AMD EPYC), summing to 42 s.", "Together these used 87 vCPU-minutes."]}}